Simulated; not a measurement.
{"formula": "Tl3YSc2Te6", "space_group": "C2/m", "property": "electric field gradients and quadrupole couplings", "method": {"name": "r²SCAN+rVV10", "program": "dft", "known_error": "In our tests on 74 crystals, 83 quadrupole couplings of various elements lay typically 10% from the measured ones, and within 25% four times in five, though small ones can be far off."}, "notes": ["The gradients are for atoms at rest. Vzz is the tensor's principal value of largest size. A coupling is the size of eQVzz/h, for the isotope's tabulated quadrupole moment Q (Stone, IAEA, INDC(NDS)-0833, 2021). A site's number counts its element's sites in the structure's order.", "Spin–orbit coupling is left out, which can move the gradients at and beside Tl and Te. In our tests it moved some heavy elements' by next to nothing, and Bi's in Bi₂Se₃ by over half.", "We haven't compared a gradient at Tl1 and Tl2 with measurement, so the known error doesn't cover it.", "The remaining notes are on the crystal's structure and ground state.", "The ground state's two gaps alone don't show whether spin–orbit coupling has inverted the bands.", "With spin–orbit coupling a gap in r²SCAN+rVV10 is usually too narrow, unless the bands are inverted, so it needn't be nearer the real one than the gap without."], "caution": "Some of these results are doubtful; see the notes after them.", "structure": {"cell": {"a": 7.435, "b": 12.866, "c": 8.428, "beta": 107.08}, "sites": [["Tl", "2a", 0, 0, 0], ["Tl", "4g", 0, 0.3385, 0], ["Y", "2d", 0, 0.5, 0.5], ["Sc", "4h", 0, 0.1674, 0.5], ["Te", "4i", 0.2228, 0, 0.7053], ["Te", "8j", 0.2425, 0.3274, 0.7097]], "relaxed_in": "r²SCAN+rVV10", "starting_structure": "a calculated one from the Alexandria database"}, "values": {"sites": {"Tl1": {"Vzz_1e21_V_per_m2": -5.94, "asymmetry": 0.16}, "Tl2": {"Vzz_1e21_V_per_m2": -4.59, "asymmetry": 0.37}, "Y": {"Vzz_1e21_V_per_m2": -0.44, "asymmetry": 0.39}, "Sc": {"Vzz_1e21_V_per_m2": -0.47, "asymmetry": 0.44, "Vzz_axis": "at 53° to its shortest bond (to Te)", "isotope": "45Sc", "quadrupole_coupling_size_MHz": 2.48, "highest_NQR_line_MHz": 0.521}, "Te1": {"Vzz_1e21_V_per_m2": 3.62, "asymmetry": 0.9}, "Te2": {"Vzz_1e21_V_per_m2": 3.93, "asymmetry": 0.76}}}, "ground_state": {"method": "r²SCAN+rVV10", "program": "dft", "energy_above_hull_meV_per_atom": 5, "magnetic_order": "none"}, "notes_on_the_results": {"notes": ["Where the asymmetry is near 1, Vzz's sign and axis say little.", "The remaining notes are on the crystal's structure and ground state.", "In r²SCAN+rVV10, a gap as narrow as this crystal's is often half the real one, or less."]}, "run_times": {"this_property": ["r²SCAN+rVV10 single point with electric field gradients (12 atoms, 100 k-points): 12 s on 16 vCPUs (Intel Xeon)."]}}